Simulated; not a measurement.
{"formula": "Ba2CuWO6", "space_group": "I4/mmm", "property": "relaxed structure and formation energy", "method": {"name": "r²SCAN", "program": "dft", "known_error": "On oxides and halides in our tests, it missed measured formation enthalpies by 0.07 eV per atom and volumes by 1% on average. Its competing phases and elements may have used any of our builds. Put on one zero, their energies agreed within 0.13 meV per atom in nine of ten, but about one magnetic run in fifty ended in another state."}, "notes": ["A learned potential took the relaxation's first steps, and DFT finished it. No distortion of lower symmetry was looked for, except any that an order of spins or orbitals brings, so the crystal may be unstable against one.", "The values with spin–orbit coupling rest on a further run, with no atom moved and the spins started along c. All the others leave it out.", "The hull is built from a list of measured and predicted phases of these elements, in the same method. Most of those were relaxed by a learned potential and then loosely by DFT, which in a few left the potential's cell as it was.", "In our tests the cohesive energies of 22 transition metals missed by 0.4 eV per atom on average, and a compound carries its elements' errors in proportion.", "A label such as O1 counts that element's sites, in the structure's order.", "The formation energy is relative to bcc Ba, fcc Cu, bcc W and O₂ molecules.", "Our list of phases has no other structure of this formula, so none was compared.", "Its gap is called direct or indirect in the zone of the magnetic cell, which is twice as large as the crystal's primitive cell and folds its bands.", "r²SCAN can choose the wrong magnetic order, or give one to a crystal that really has none."], "caution": "Some of these results are doubtful; see the notes after them.", "values": {"formation_energy_eV_per_atom": -2.503, "energy_above_hull_meV_per_atom": 12, "cohesive_energy_eV_per_atom": 5.8, "band_gap_eV": 1.38, "gap_is_direct": false, "least_direct_gap_eV": 1.41, "density_g_per_cm3": 7.61, "volume_Å3_per_atom": 13.49, "magnetic_order": "antiferromagnetic", "kind_of_order_is_decided_in_this_method": true, "net_moment_μB_per_formula_unit": 0.0, "formation_energy_with_spin_orbit_eV_per_atom": -2.498, "band_gap_with_spin_orbit_eV": 1.37, "dimensions_of_bonding": 3, "is_polar": false, "nearest_neighbours_Å": {"W–O": 1.91, "Cu–O": 1.99, "Ba–O": 2.79}, "neighbours": {"Ba": "12 O (4 at 2.79 and 8 at 2.94 Å) [BaO₁₂ cuboctahedron]", "Cu": "6 O (4 at 1.99 and 2 at 2.48 Å) [CuO₆ octahedron, uneven bonds]", "W": "6 O (2 at 1.91 and 4 at 1.93 Å) [WO₆ octahedron]", "O1": "1 W at 1.91 Å, 1 Cu at 2.48 Å (W–O–Cu 180°) and 4 Ba at 2.79 Å", "O2": "1 W at 1.93 Å, 1 Cu at 1.99 Å (W–O–Cu 180°) and 4 Ba at 2.94 Å"}, "shortest_distances_of_other_pairs_Å": {"Ba–Cu": 3.54, "Ba–W": 3.54, "Ba–Ba": 3.92, "Cu–W": 3.92}, "lowest_mixture_of_other_formulas": [{"formula": "Ba2WO5", "space_group": "Pnma", "share_of_atoms": 0.8, "formation_energy_eV_per_atom": -2.951, "structure_is_from": "the Materials Project"}, {"formula": "CuO", "space_group": "C2/c", "share_of_atoms": 0.2, "formation_energy_eV_per_atom": -0.771, "structure_is_from": "the Materials Project"}], "energy_above_that_mixture_meV_per_atom": 12}, "measured": ["Measured at an unlisted temperature, in space group I4/m: a = 5.564 Å and c = 8.636 Å (Iwanaga et al., Journal of Solid State Chemistry 147, 291, 1999; COD 1521256). The relaxed volume is 0.9% larger. The relaxed crystal is more symmetric than the measured one: its cell's shape differs by strains of up to 1.4%, and its atoms are displaced by up to 0.13 Å.", "The measured magnetic order is antiferromagnetic, in a columnar pattern, k = (0, 1/2, 1/2), at low temperature, for the crystal whose published structure has space group I4/m (quoted by Mustonen et al., arXiv:1812.05619, 2018).", "The measured Néel temperature is 28 K, by muon spin rotation, on a powder, for the crystal whose published structure has space group I4/m (quoted by Vasala et al., Physical Review B, 2014).", "A real order can be non-collinear, or repeat over a longer distance than any of the few arrangements that are calculated.", "Measured on Ba2CuWO6 (I4/m): volume 13.37 Å³/atom (diffraction)."], "structure": {"cell": {"a": 5.543, "c": 8.779}, "sites": [["Ba", "4d", 0, 0.5, 0.25], ["Cu", "2a", 0, 0, 0], ["W", "2b", 0, 0, 0.5], ["O", "4e", 0, 0, 0.2821], ["O", "8h", 0.2536, 0.2536, 0]], "relaxed_in": "r²SCAN", "before_relaxation": {"source": "a calculated one from the Materials Project", "space_group": "I4/mmm", "cell": {"a": 5.628, "c": 8.931}, "sites": [["Ba", "4d", 0, 0.5, 0.25], ["Cu", "2a", 0, 0, 0], ["W", "2b", 0, 0, 0.5], ["O", "4e", 0, 0, 0.2818], ["O", "8h", 0.2531, 0.2531, 0]]}}, "notes_on_the_results": {"notes": ["Through its 12 O, Ba shares faces with 6 Ba, 4 Cu and 4 W, and corners with 12 Ba. Through its 6 O, Cu shares faces with 8 Ba, and corners with 6 W. Through its 6 O, W shares faces with 8 Ba, and corners with 6 Cu.", "The relaxed crystal is itself among the listed phases, one from the Materials Project, and the Materials Project or the COD lists a sample in its space group.", "Without a U, the gap in r²SCAN of a compound with moments on an open d shell can be several times too narrow."]}, "run_times": {"relaxation_and_ground_state": ["The learned potential PET-MAD, first guess at the structure, which DFT may not use (10 atoms): 13 s on 4 vCPUs (AMD EPYC).", "r²SCAN single point, 7 runs: from 8 s (10 atoms, 75 k-points, spin-polarised) to 21 s (20 atoms, 64 k-points, spin-polarised, light settings) on 4 vCPUs, summing to 98 s.", "r²SCAN single point, 2 runs (20 atoms, spin-polarised): 10 s (64 k-points, light settings) and 21 s (192 k-points) on 16 vCPUs (AMD EPYC).", "r²SCAN relaxation (10 atoms, 128 k-points, spin-polarised, 5 steps): 24 s on 4 vCPUs (AMD EPYC).", "r²SCAN single point with band energies, 4 runs (20 atoms, spin-polarised): from 12 s (24 k-points, bands at 12 k-points) to 31 s (192 k-points, bands at 98 k-points) on 16 vCPUs (AMD EPYC), summing to 83 s.", "r²SCAN+SOC single point with band energies (20 atoms, 24 k-points, bands at 12 k-points): 69 s on 16 vCPUs (AMD EPYC).", "Together these used 58 vCPU-minutes."]}}